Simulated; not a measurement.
{"formula": "Zn2(TeO3)F2", "space_group": "Pnma", "property": "orbital make-up of the electronic states", "method": {"name": "r²SCAN, with Löwdin's projections of the states", "program": "our DFT code", "known_error": "In our tests on 61 crystals, our DFT code and VASP agreed within 0.05 eV on a centre and 1 point on a share nine times in ten, but another choice of orbitals often changes a share by 10 to 60% of itself, and typically moves a centre by 0.1 eV, or by 0.3 for an early metal's d and 0.7 for a metal's p."}, "notes": ["Our DFT code projects the states on free atoms' orbitals, made orthogonal by Löwdin's method, and our own script averages over energy, so counts and shares are approximate.", "A shell's centre is the mean energy of the middle 80% of its filled states, over all its element's atoms, and its marks are the means around their 10% and 90% points. Its count includes its share of the bonds, so a formally empty shell has one too.", "What a shell has below the lowest energy that is counted, as in the 2s bands of N, O and F, is left out, so its count can be short.", "In our tests against measurement (in arXiv:1505.05245 and arXiv:2007.11150), r²SCAN put the d states of Zn and Cd 1.6 to 3.2 eV too high.", "Energies are from the valence-band top, and states are counted down to −12 eV, or −17 for Zn 3d and Te 5s. A shell may have gaps between its marks, so its centre is a mean and needn't be a level. Weight in a distant band can pull a mark far out, and the centre too.", "The shares of the highest filled and the lowest empty state are means over any states that are degenerate with them. Those within 0.3 eV can differ, since a flatter band nearby can outweigh that state.", "The rest of the states lies in shells that aren't named, such as most elements' outer s, or in no orbital, as between the atoms. Most metals' empty p shells aren't projected on, so their neighbours' counts and shares take in part of that weight.", "These states are calculated without spin–orbit coupling, which would split Te 5p.", "The remaining notes are on the crystal's structure and ground state.", "The gap in r²SCAN is typically 20 to 30% too narrow, by our tests."], "structure": {"cell": {"a": 7.452, "b": 10.166, "c": 5.246}, "sites": [["Zn", "8d", 0.0835, 0.0694, 0.2415], ["Te", "4c", 0.3003, 0.25, 0.6851], ["O", "4c", 0.1489, 0.25, 0.3896], ["O", "8d", 0.0413, 0.6166, 0.086], ["F", "8d", 0.162, 0.5421, 0.5701]], "relaxed_in": "r²SCAN", "starting_structure": "a guess, made by putting other elements into another crystal's structure, and relaxing or resizing it with learned potentials"}, "values": {"filled_shells": {"Zn 3d": {"electrons_per_atom": 9.9, "centre_eV": -3.96, "lower_mark_eV": -5.3, "upper_mark_eV": -2.0}, "Te 5s": {"electrons_per_atom": 1.4, "centre_eV": -7.72, "lower_mark_eV": -9.8, "upper_mark_eV": -0.7}, "Te 5p": {"electrons_per_atom": 1.9, "centre_eV": -4.03, "lower_mark_eV": -6.0, "upper_mark_eV": -0.9}, "O 2p": {"electrons_per_atom": 5.1, "centre_eV": -2.69, "lower_mark_eV": -6.1, "upper_mark_eV": -0.6}, "F 2p": {"electrons_per_atom": 5.8, "centre_eV": -3.53, "lower_mark_eV": -5.6, "upper_mark_eV": -1.5}}, "shares_within_0.3_eV_of_the_valence_band_top_percent": {"O 2p": 62, "Zn 3d": 15, "F 2p": 7, "Te 5p": 7, "Te 5s": 6, "the rest": 3}, "shares_within_0.3_eV_of_the_conduction_band_bottom_percent": {"Te 5p": 51, "O 2p": 16, "F 2p": 3, "the rest": 29}, "shares_of_the_highest_filled_state_percent": {"O 2p": 63, "Zn 3d": 15, "Te 5p": 8, "Te 5s": 7, "F 2p": 4, "the rest": 3}, "shares_of_the_lowest_empty_state_percent": {"Te 5p": 53, "O 2p": 14, "F 2p": 4, "Te 5s": 1, "the rest": 27}}, "ground_state": {"method": "r²SCAN", "program": "our DFT code", "energy_above_hull_meV_per_atom": 0, "magnetic_order": "none"}, "run_times": {"this_property": ["Our DFT code, r²SCAN single point with density of states (32 atoms, 60 k-points, 528-point k-mesh for the density of states): 66 s on 16 vCPUs (AMD EPYC)."]}}